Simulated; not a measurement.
{"formula": "KRaBiO4", "space_group": "I4mm", "property": "spin–orbit splittings at the band edges", "method": {"name": "r²SCAN with spin–orbit coupling", "program": "dft", "known_error": "In our tests on 11 semiconductors with no atom heavier than tellurium, r²SCAN's split-off energies were typically 5% under the measured ones (in Carrier and Wei, arXiv:cond-mat/0403409), while its gaps are usually too narrow, and its spin splittings have had only one test against measurement (Sakano et al., arXiv:1205.3005)."}, "notes": ["The bands, and so the gap, were made self-consistent with spin–orbit coupling, with no atom moved.", "Coordinates of k are in the reciprocal axes of the conventional cell.", "The remaining notes are on the crystal's structure and ground state.", "Nearly all the compounds of Ra from which the hull is built are copies of like elements' compounds, so a missing competing phase is likelier than usual.", "The gap in r²SCAN is typically 20 to 30% too narrow, by our tests."], "values": {"r²SCAN_gap_without_the_coupling_eV": 1.4, "r²SCAN_gap_with_the_coupling_eV": 1.39, "valence_top_at": "near k = (0.39, 0, 0.01)", "conduction_bottom_at": "near k = (0.01, 0, 0)", "valence_spin_splitting_meV": 86, "conduction_spin_splitting_meV": 6, "conduction_spin_splitting_coefficient_α_eV_Å": 0.21}, "structure": {"cell": {"a": 4.279, "c": 13.565}, "sites": [["K", "2a", 0, 0, 0], ["Ra", "2a", 0, 0, 0.2964], ["Bi", "2a", 0, 0, 0.6401], ["O", "2a", 0, 0, 0.4912], ["O", "2a", 0, 0, 0.7934], ["O", "4b", 0, 0.5, 0.1506]], "relaxed_in": "r²SCAN", "starting_structure": "a guess, made by putting other elements into another crystal's structure, with its cell estimated from like compounds, by learned potentials and a fit to DFT's volumes"}, "ground_state": {"method": "r²SCAN", "program": "dft", "energy_above_hull_meV_per_atom": 0, "magnetic_order": "none"}, "notes_on_the_results": {"notes": ["Without the coupling, neither edge is a threefold level that lies clear of the other bands, so no split-off energy is given.", "Spins at the valence edge: the band's two branches lie 86 meV apart. The edge is a valley away from the k-points at which time reversal makes them meet, so it has no linear coefficient. Of such points the band comes nearest to the edge at the zone-boundary point k = (0.5, 0.5, 0), 63 meV lower, near which its branches part by 2αk, with α of 0.15 eV Å along [1 1 0] and next to nothing across it.", "Spins at the conduction edge: the band's two branches lie 6.3 meV apart. The edge lies 0.015 Å⁻¹ from Γ, where time reversal makes them meet, and 1.6 meV lower than the band there. Near Γ they part by 2αk, with a linear coefficient α of 0.21 eV Å across [0 0 1] and next to nothing along it. The spins circle round the point at right angles to k, in Rashba's pattern. Their component along any one axis makes up at most 50% of their squared length, with each direction of k weighted by its splitting squared. Rashba's pattern makes up 100% of the spins' squared length, with the same weights."]}, "run_times": {"this_property": ["r²SCAN+SOC single point with band energies (7 atoms, 72 k-points, with a search for the band edges over many further k-points): 52 s on 16 vCPUs (Intel Xeon)."]}}